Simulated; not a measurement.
{"formula": "Fe2SbCl8", "space_group": "C2/m", "property": "altermagnetism and spin splitting", "method": {"name": "r²SCAN+U+rVV10 (U = 2.5 eV on Fe)", "program": "dft", "known_error": "Its classing of a given order agreed with a second analysis for all 137 antiferromagnets in our tests, so it is as sure as the calculated order and structure."}, "notes": ["The values leave out spin–orbit coupling.", "The remaining notes are on the crystal's structure and ground state.", "In our tests on five chlorides and bromides, the gap in r²SCAN with a U was up to 1.5 eV too narrow.", "r²SCAN+U+rVV10 can choose the wrong magnetic order, or give one to a crystal that really has none."], "structure": {"cell": {"a": 12.993, "b": 7.312, "c": 6.219, "beta": 94.71}, "sites": [["Fe", "4i", 0.1872, 0, 0.6125], ["Sb", "2a", 0, 0, 0], ["Cl", "4i", 0.1768, 0, 0.2422], ["Cl", "4i", 0.3485, 0, 0.7358], ["Cl", "8j", 0.0874, 0.2295, 0.749]], "relaxed_in": "r²SCAN+U+rVV10 (U = 2.5 eV on Fe)", "starting_structure": "a calculated one from the Alexandria database"}, "values": {"is_altermagnet": false, "largest_spin_moment_within_a_sphere_μB": 3.59}, "ground_state": {"method": "r²SCAN+U+rVV10", "program": "dft", "energy_above_hull_meV_per_atom": 129, "magnetic_order": "antiferromagnetic"}, "notes_on_the_results": {"notes": ["In the calculated order, spins are parallel out to 4.29 Å, and opposed in all of the Fe–Fe pairs at 4.95 Å and in all at 6.16 Å. The real crystal's pattern can be another.", "It isn't an altermagnet, since a translation takes one spin's atoms to the other's, which makes the two spins' bands the same at every k-point. None of the orders that were searched is one."]}}